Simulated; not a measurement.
{"formula": "Na2PuF6", "space_group": "Immm", "property": "magnetic ordering temperature, exchange couplings and magnons", "method": {"name": "r²SCAN+U (U = 1 eV on Pu) fit to collinear orders' energies, with a classical Monte Carlo", "program": "The DFT code and UppASD 6.0.2", "known_error": "Our tests had too few crystals with such spins to give its error."}, "notes": ["The couplings are from the energies of collinear orders, with the relaxed crystal held. 16 runs were made, in cells of up to 36 atoms. The k-meshes have 24 to 40 points. The order's distortion, which is averaged out of the structure, is left out of these runs too. It lowers the calculated order, so the model can understate that order's stability and its ordering temperature.", "The Curie–Weiss temperature is much rougher than an ordering temperature, and can have the wrong sign where couplings compete.", "With the same couplings, quantum spins S would have mean-field and Curie–Weiss temperatures (S + 1)/S times as large as these classical ones.", "With a U the couplings and magnons may still be too strong. Classical spins order too low, which can hide that in the temperature.", "The remaining notes are on the crystal's structure and ground state.", "r²SCAN+U can choose the wrong magnetic order, or give one to a crystal that really has none."], "caution": "Some of these results are doubtful; see the notes after them.", "structure": {"cell": {"a": 3.957, "b": 5.445, "c": 11.344}, "sites": [["Na", "4i", 0, 0, 0.3276], ["Pu", "2a", 0, 0, 0], ["F", "4h", 0, 0.2692, 0.5], ["F", "8l", 0, 0.2412, 0.1546]], "relaxed_in": "r²SCAN+U (U = 1 eV on Pu)", "starting_structure": "a calculated one, made by putting other elements into a structure from the Materials Project or the Crystallography Open Database and relaxing it with the learned potential PET-OMat"}, "values": {"neel_temperature_K": null}, "ground_state": {"method": "r²SCAN+U", "program": "dft", "energy_above_hull_meV_per_atom": 6, "magnetic_order": "antiferromagnetic"}, "notes_on_the_results": {"notes": ["Because of the f moments of Pu, none of the figures below is given as a value.", "They are fitted to E = −Σ J e·e over pairs of unit vectors, so a positive J favours parallel spins. There are 5 couplings, out to 7.9 Å, which take in those of longer bonds. Of the couplings, 2 are too small to tell from none, and taken as none. The fit misses the energies by 0.00 meV per spin, where those energies span 0.58 meV per spin. The spins are Pu 4.0 μB, by the orders' net moments. Spin–orbit coupling is left out, and the functional describes the f moments of Pu badly, so what follows may be far from the truth.", "The chief couplings in meV, each with the first atom's number of such neighbours and how their spins lie: Pu–Pu −0.27 (2 at 3.96 Å, opposed), −0.01 (2 at 5.44 Å, opposed), 0.00 (8 at 6.60 Å, half opposed).", "All of one atom's couplings add up to: Pu +0.57 meV. In such a sum each counts as positive where it favours this order. In the model, parallel spins lie 0.55 meV per spin above this order, with the structure held.", "In the model this order is stable against every small turn, so no spiral, canting or other order lies lower.", "In a classical Monte Carlo (UppASD) it orders at 0.44 K, against 2.2 K in mean field. In one direction its order has next to no stiffness, since its layers or chains are hardly coupled or since couplings cancel, and a lone layer or chain of such spins never quite orders. So the Monte Carlo's figure is only an estimate: the temperature at which the order spreads across the finite sample that was simulated, or across one of its layers. Whether and where the real crystal orders would depend on its anisotropy and on quantum fluctuations, which are left out. The Curie–Weiss temperature is −2.1 K for these classical spins.", "Magnons, by UppASD's linear spin-wave theory without anisotropy: their band is 0.29 meV wide, and long waves travel at 0.16 km/s in the fastest direction. The long waves' speed in the slowest direction couldn't be settled.", "The remaining notes are on the crystal's structure and ground state.", "The crystal lies 6 meV per atom above another structure of this formula, one built by analogy with a form of Na₂UF₆, in space group P-3.", "The ground state's moments on plutonium are the spins alone, without the orbital moments that spin–orbit coupling brings. The real moments on plutonium, and their order, may be quite different, or they may vanish.", "An order of the f orbitals strains the crystal by up to 0.2% and shifts atoms by up to 0.03 Å, which is averaged out in the structure that is given."]}, "run_times": {"this_property": ["r²SCAN+U single point, 8 runs (18 atoms, spin-polarised): from 36 s (36 k-points) to 87 s (40 k-points) on 4 vCPUs (Intel Xeon), summing to 8.4 min.", "r²SCAN+U single point, 8 runs (36 atoms, spin-polarised): from 17 s to 89 s (both of those: 24 k-points) on 16 vCPUs, summing to 5.5 min.", "UppASD, classical Heisenberg Monte Carlo temperature scan with the model's ground state and spin waves (2 spins and 12 couplings per cell, supercells of some thousands of spins): 32 s on 16 vCPUs (Intel Xeon).", "Together these used 2.2 vCPU-hours."]}}